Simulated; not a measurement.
{"material": "amorphous Hf₀.₉Al₀.₁O₁.₉₅ on 4H-SiC", "family": "amorphous insulators on GaN and silicon carbide", "design": {"channel": "4H-SiC", "host": "Hf", "guest": "Al", "share": 0.1, "nitrogen": 0}, "what": "one periodic stack of amorphous Hf₀.₉Al₀.₁O₁.₉₅ and 4H-SiC(0001), with two interfaces", "formula": "Al4Hf31C120H24O80Si120", "method": "Quenched from the melt with the learned potential PET-MAD, and partly relaxed in r²SCAN with the channel's inner planes held. The barriers use this stack's line-up, HSE06 edges for the channel, and dielectric-dependent PBE0 edges for the vibrating glass. The channel is two mirrored halves, whose backs are capped with hydrogen and face each other across a gap.", "check_against_measurements": {"summary": "Barriers for holes were compared with 18 photoemission values from three groups, mostly of simple oxides on GaN. A change of insulator within one group's values was 0.63 eV off, against 1.03 eV for predicting no change, but among the metal oxides alone it was hardly better than predicting no change. Barriers for electrons failed the same check (1.6 eV off, no better than no change), and oxynitrides, the interface's own dipole and the other properties are unchecked.", "properties": {"barrier for holes": {"bar": "missed, with an error in a change of 0.63 eV, where 0.5 was allowed and predicting no change gives 1.03", "least_change_taken_as_resolved": "0.65 eV"}}, "failed": {"barrier for electrons": "an error in a change of 1.63 eV, against a bar of 0.50 and 1.60 for predicting no change"}}, "known_limit": "Against 12 measured cases on GaN and SiC, ten of this method's conduction edges were within about 0.8 eV, as often high as low. MgO's was about 3 eV too low, and that of an oxide of Al and Ti 1.5 eV too high. So a change in the barrier for electrons between insulators was no better than predicting none.", "caveats": ["By our own rule, a cell is partly crystallised if its cations' strongest Bragg peak is over half a perfect crystal's. Glassy ones have 0.15 to 0.4 of it, and some lie between.", "The hybrid's gaps of these glasses can miss those of real films by about 2 eV either way. Silica's is 9.9 eV against a measured 8.9 (Afanas'ev and Stesmans, 2000), and MgO's barriers on GaN are 2.3 eV for holes and 0.1 for electrons, against a measured 1.2 and 2.8 (Supardan and colleagues, 2019)."], "against_photoemission": "This very pair wasn't compared. In the check's HfO₂ on 4H-SiC, the insulator's conduction edge over the channel's valence edge is 0.23 eV above one group's measured value, and the barrier for holes is 0.57 eV above one group's measured value. This design may miss by another amount.", "quench_ps": 13.8, "partly_crystallised": false, "strongest_bragg_peak_of_the_cations": 0.265, "barriers_ev": {"electrons": 0.877, "holes": 2.053}, "r2scan_gap_at_one_k_point_ev": 2.737, "largest_force_left_ev_angstrom": 0.121, "structure_from_learned_potential": {"lattice_angstrom": [[9.228, 5.328, 0.0], [-9.228, 5.328, 0.0], [0.0, 0.0, 45.693]], "sites_fractional": [["Si", 0.9998, 0.5025, 0.6004], ["Si", 0.1628, 0.8332, 0.6003], ["Si", 0.9952, 0.0029, 0.6003], ["Si", 0.1641, 0.3379, 0.6013], ["Si", 0.3332, 0.6691, 0.5988], ["Si", 0.3335, 0.1698, 0.6008], ["Si", 0.4963, 0.4986, 0.599], ["Si", 0.6651, 0.8305, 0.6005], ["Si", 0.5012, 0.0008, 0.6007], ["Si", 0.665, 0.3315, 0.6003], ["Si", 0.8314, 0.6671, 0.6003], ["Si", 0.83, 0.1664, 0.5987], ["C", 0.1648, 0.6687, 0.586], ["C", 0.3321, 0.0006, 0.5875], ["C", 0.1653, 0.1696, 0.5875], ["C", 0.3302, 0.4998, 0.5859], ["C", 0.5011, 0.835, 0.5863], ["C", 0.499, 0.3323, 0.5859], ["C", 0.665, 0.6651, 0.586], ["C", 0.8302, 0.9994, 0.5859], ["C", 0.6647, 0.1669, 0.5857], ["C", 0.832, 0.5002, 0.5868], ["C", 0.9976, 0.836, 0.5865], ["C", 0.9983, 0.335, 0.5864], ["Si", 0.1661, 0.6671, 0.5447], ["Si", 0.3331, 0.0001, 0.5453], ["Si", 0.1665, 0.1674, 0.5453], ["Si", 0.3324, 0.4995, 0.5447], ["Si", 0.5006, 0.834, 0.5449], ["Si", 0.4997, 0.3328, 0.5448], ["Si", 0.6665, 0.6664, 0.5448], ["Si", 0.8326, 0.9995, 0.5447], ["Si", 0.6661, 0.1667, 0.5446], ["Si", 0.8329, 0.4999, 0.5451], ["Si", 0.9995, 0.8338, 0.5449], ["Si", 1.0, 0.3339, 0.5449], ["C", 0.1667, 0.5, 0.531], ["C", 0.3333, 0.8333, 0.531], ["C", 0.1667, 1.0, 0.531], ["C", 0.3333, 0.3333, 0.531], ["C", 0.5, 0.6667, 0.531], ["C", 0.5, 0.1667, 0.531], ["C", 0.6667, 0.5, 0.531], ["C", 0.8333, 0.8333, 0.531], ["C", 0.6667, 1.0, 0.531], ["C", 0.8333, 0.3333, 0.531], ["C", 0.0, 0.6667, 0.531], ["C", 0.0, 0.1667, 0.531], ["Si", 0.1667, 0.5, 0.4895], ["Si", 0.3333, 0.8333, 0.4895], ["Si", 0.1667, 1.0, 0.4895], ["Si", 0.3333, 0.3333, 0.4895], ["Si", 0.5, 0.6667, 0.4895], ["Si", 0.5, 0.1667, 0.4895], ["Si", 0.6667, 0.5, 0.4895], ["Si", 0.8333, 0.8333, 0.4895], ["Si", 0.6667, 1.0, 0.4895], ["Si", 0.8333, 0.3333, 0.4895], ["Si", 0.0, 0.6667, 0.4895], ["Si", 0.0, 0.1667, 0.4895], ["C", 0.1667, 0.6667, 0.4757], ["C", 0.3333, 0.0, 0.4757], ["C", 0.1667, 0.1667, 0.4757], ["C", 0.3333, 0.5, 0.4757], ["C", 0.5, 0.8333, 0.4757], ["C", 0.5, 0.3333, 0.4757], ["C", 0.6667, 0.6667, 0.4757], ["C", 0.8333, 0.0, 0.4757], ["C", 0.6667, 0.1667, 0.4757], ["C", 0.8333, 0.5, 0.4757], ["C", 0.0, 0.8333, 0.4757], ["C", 0.0, 0.3333, 0.4757], ["Si", 0.1667, 0.6667, 0.4344], ["Si", 0.3333, 0.0, 0.4344], ["Si", 0.1667, 0.1667, 0.4344], ["Si", 0.3333, 0.5, 0.4344], ["Si", 0.5, 0.8333, 0.4344], ["Si", 0.5, 0.3333, 0.4344], ["Si", 0.6667, 0.6667, 0.4344], ["Si", 0.8333, 0.0, 0.4344], ["Si", 0.6667, 0.1667, 0.4344], ["Si", 0.8333, 0.5, 0.4344], ["Si", 0.0, 0.8333, 0.4344], ["Si", 0.0, 0.3333, 0.4344], ["C", 1.0, 0.5, 0.4208], ["C", 0.1667, 0.8333, 0.4208], ["C", 0.0, 0.0, 0.4208], ["C", 0.1667, 0.3333, 0.4208], ["C", 0.3333, 0.6667, 0.4208], ["C", 0.3333, 0.1667, 0.4208], ["C", 0.5, 0.5, 0.4208], ["C", 0.6667, 0.8333, 0.4208], ["C", 0.5, 1.0, 0.4208], ["C", 0.6667, 0.3333, 0.4208], ["C", 0.8333, 0.6667, 0.4208], ["C", 0.8333, 0.1667, 0.4208], ["Si", 1.0, 0.5, 0.3793], ["Si", 0.1667, 0.8333, 0.3793], ["Si", 0.0, 0.0, 0.3793], ["Si", 0.1667, 0.3333, 0.3793], ["Si", 0.3333, 0.6667, 0.3793], ["Si", 0.3333, 0.1667, 0.3793], ["Si", 0.5, 0.5, 0.3793], ["Si", 0.6667, 0.8333, 0.3793], ["Si", 0.5, 1.0, 0.3793], ["Si", 0.6667, 0.3333, 0.3793], ["Si", 0.8333, 0.6667, 0.3793], ["Si", 0.8333, 0.1667, 0.3793], ["C", 0.1667, 0.6667, 0.3655], ["C", 0.3333, 0.0, 0.3655], ["C", 0.1667, 0.1667, 0.3655], ["C", 0.3333, 0.5, 0.3655], ["C", 0.5, 0.8333, 0.3655], ["C", 0.5, 0.3333, 0.3655], ["C", 0.6667, 0.6667, 0.3655], ["C", 0.8333, 0.0, 0.3655], ["C", 0.6667, 0.1667, 0.3655], ["C", 0.8333, 0.5, 0.3655], ["C", 0.0, 0.8333, 0.3655], ["C", 0.0, 0.3333, 0.3655], ["H", 0.1667, 0.6667, 0.3421], ["H", 0.3333, 0.0, 0.3421], ["H", 0.1667, 0.1667, 0.3421], ["H", 0.3333, 0.5, 0.3421], ["H", 0.5, 0.8333, 0.3421], ["H", 0.5, 0.3333, 0.3421], ["H", 0.6667, 0.6667, 0.3421], ["H", 0.8333, 0.0, 0.3421], ["H", 0.6667, 0.1667, 0.3421], ["H", 0.8333, 0.5, 0.3421], ["H", 0.0, 0.8333, 0.3421], ["H", 0.0, 0.3333, 0.3421], ["Si", 0.0051, 0.5034, 0.0005], ["Si", 0.1635, 0.834, 0.0007], ["Si", 0.9964, 0.0026, 0.0014], ["Si", 0.1702, 0.3397, 0.0002], ["Si", 0.34, 0.6747, 0.9977], ["Si", 0.3279, 0.1657, 0.9996], ["Si", 0.4966, 0.4972, 0.9988], ["Si", 0.6698, 0.843, 0.9967], ["Si", 0.5001, 0.0029, 0.0004], ["Si", 0.6687, 0.3353, 0.0019], ["Si", 0.8317, 0.6644, 0.9996], ["Si", 0.8339, 0.1739, 0.001], ["C", 0.1709, 0.6709, 0.0134], ["C", 0.3315, 0.0013, 0.0132], ["C", 0.1655, 0.1688, 0.0141], ["C", 0.3367, 0.5062, 0.0132], ["C", 0.5037, 0.8382, 0.0131], ["C", 0.4979, 0.3322, 0.0134], ["C", 0.6654, 0.6691, 0.0109], ["C", 0.8321, 0.0047, 0.0137], ["C", 0.6661, 0.1685, 0.0147], ["C", 0.8356, 0.5019, 0.0143], ["C", 0.9963, 0.8336, 0.0138], ["C", 0.0023, 0.3367, 0.0139], ["Si", 0.168, 0.6675, 0.0548], ["Si", 0.333, 0.0003, 0.055], ["Si", 0.1667, 0.1672, 0.0553], ["Si", 0.3343, 0.5017, 0.0547], ["Si", 0.5009, 0.8339, 0.0545], ["Si", 0.4991, 0.333, 0.055], ["Si", 0.666, 0.6674, 0.054], ["Si", 0.8324, 0.0004, 0.0551], ["Si", 0.6665, 0.1665, 0.0556], ["Si", 0.8339, 0.5005, 0.0554], ["Si", 0.999, 0.8329, 0.0552], ["Si", 0.0005, 0.3339, 0.0552], ["C", 0.1667, 0.5, 0.0688], ["C", 0.3333, 0.8333, 0.0688], ["C", 0.1667, 1.0, 0.0688], ["C", 0.3333, 0.3333, 0.0688], ["C", 0.5, 0.6667, 0.0688], ["C", 0.5, 0.1667, 0.0688], ["C", 0.6667, 0.5, 0.0688], ["C", 0.8333, 0.8333, 0.0688], ["C", 0.6667, 1.0, 0.0688], ["C", 0.8333, 0.3333, 0.0688], ["C", 0.0, 0.6667, 0.0688], ["C", 0.0, 0.1667, 0.0688], ["Si", 0.1667, 0.5, 0.1102], ["Si", 0.3333, 0.8333, 0.1102], ["Si", 0.1667, 1.0, 0.1102], ["Si", 0.3333, 0.3333, 0.1102], ["Si", 0.5, 0.6667, 0.1102], ["Si", 0.5, 0.1667, 0.1102], ["Si", 0.6667, 0.5, 0.1102], ["Si", 0.8333, 0.8333, 0.1102], ["Si", 0.6667, 1.0, 0.1102], ["Si", 0.8333, 0.3333, 0.1102], ["Si", 0.0, 0.6667, 0.1102], ["Si", 0.0, 0.1667, 0.1102], ["C", 0.1667, 0.6667, 0.124], ["C", 0.3333, 0.0, 0.124], ["C", 0.1667, 0.1667, 0.124], ["C", 0.3333, 0.5, 0.124], ["C", 0.5, 0.8333, 0.124], ["C", 0.5, 0.3333, 0.124], ["C", 0.6667, 0.6667, 0.124], ["C", 0.8333, 0.0, 0.124], ["C", 0.6667, 0.1667, 0.124], ["C", 0.8333, 0.5, 0.124], ["C", 0.0, 0.8333, 0.124], ["C", 0.0, 0.3333, 0.124], ["Si", 0.1667, 0.6667, 0.1653], ["Si", 0.3333, 0.0, 0.1653], ["Si", 0.1667, 0.1667, 0.1653], ["Si", 0.3333, 0.5, 0.1653], ["Si", 0.5, 0.8333, 0.1653], ["Si", 0.5, 0.3333, 0.1653], ["Si", 0.6667, 0.6667, 0.1653], ["Si", 0.8333, 0.0, 0.1653], ["Si", 0.6667, 0.1667, 0.1653], ["Si", 0.8333, 0.5, 0.1653], ["Si", 0.0, 0.8333, 0.1653], ["Si", 0.0, 0.3333, 0.1653], ["C", 1.0, 0.5, 0.179], ["C", 0.1667, 0.8333, 0.179], ["C", 0.0, 0.0, 0.179], ["C", 0.1667, 0.3333, 0.179], ["C", 0.3333, 0.6667, 0.179], ["C", 0.3333, 0.1667, 0.179], ["C", 0.5, 0.5, 0.179], ["C", 0.6667, 0.8333, 0.179], ["C", 0.5, 1.0, 0.179], ["C", 0.6667, 0.3333, 0.179], ["C", 0.8333, 0.6667, 0.179], ["C", 0.8333, 0.1667, 0.179], ["Si", 1.0, 0.5, 0.2204], ["Si", 0.1667, 0.8333, 0.2204], ["Si", 0.0, 0.0, 0.2204], ["Si", 0.1667, 0.3333, 0.2204], ["Si", 0.3333, 0.6667, 0.2204], ["Si", 0.3333, 0.1667, 0.2204], ["Si", 0.5, 0.5, 0.2204], ["Si", 0.6667, 0.8333, 0.2204], ["Si", 0.5, 1.0, 0.2204], ["Si", 0.6667, 0.3333, 0.2204], ["Si", 0.8333, 0.6667, 0.2204], ["Si", 0.8333, 0.1667, 0.2204], ["C", 0.1667, 0.6667, 0.2342], ["C", 0.3333, 0.0, 0.2342], ["C", 0.1667, 0.1667, 0.2342], ["C", 0.3333, 0.5, 0.2342], ["C", 0.5, 0.8333, 0.2342], ["C", 0.5, 0.3333, 0.2342], ["C", 0.6667, 0.6667, 0.2342], ["C", 0.8333, 0.0, 0.2342], ["C", 0.6667, 0.1667, 0.2342], ["C", 0.8333, 0.5, 0.2342], ["C", 0.0, 0.8333, 0.2342], ["C", 0.0, 0.3333, 0.2342], ["H", 0.1667, 0.6667, 0.2576], ["H", 0.3333, 0.0, 0.2576], ["H", 0.1667, 0.1667, 0.2576], ["H", 0.3333, 0.5, 0.2576], ["H", 0.5, 0.8333, 0.2576], ["H", 0.5, 0.3333, 0.2576], ["H", 0.6667, 0.6667, 0.2576], ["H", 0.8333, 0.0, 0.2576], ["H", 0.6667, 0.1667, 0.2576], ["H", 0.8333, 0.5, 0.2576], ["H", 0.0, 0.8333, 0.2576], ["H", 0.0, 0.3333, 0.2576], ["O", 0.6746, 0.8198, 0.6359], ["O", 0.3299, 0.3844, 0.7964], ["O", 0.028, 0.7371, 0.7647], ["O", 0.1506, 0.3454, 0.6378], ["O", 0.5532, 0.7701, 0.8982], ["O", 0.6745, 0.0464, 0.9215], ["Hf", 0.2557, 0.5573, 0.6697], ["Hf", 0.6201, 0.4418, 0.9326], ["O", 0.176, 0.6807, 0.6869], ["Hf", 0.5349, 0.3775, 0.6631], ["O", 0.7863, 0.7287, 0.7936], ["O", 0.8297, 0.6421, 0.9633], ["Hf", 0.8425, 0.517, 0.8646], ["O", 0.6715, 0.5742, 0.6817], ["O", 0.361, 0.6986, 0.9624], ["O", 0.8808, 0.3596, 0.8576], ["O", 0.1206, 0.1784, 0.9234], ["Hf", 0.98, 0.6348, 0.9381], ["O", 0.2938, 0.885, 0.7471], ["Hf", 0.8659, 0.18, 0.8467], ["O", 0.9916, 0.0122, 0.6369], ["O", 0.3067, 0.1512, 0.7451], ["O", 0.0841, 0.214, 0.8447], ["Al", 0.2936, 0.3104, 0.9424], ["O", 0.6915, 0.6189, 0.9111], ["Hf", 0.7645, 0.1913, 0.7773], ["O", 0.1446, 0.8356, 0.9648], ["O", 0.6868, 0.9828, 0.7728], ["O", 0.3317, 0.6677, 0.6338], ["O", 0.9132, 0.1536, 0.8907], ["Hf", 0.7813, 0.343, 0.7197], ["O", 0.8447, 0.495, 0.9097], ["O", 0.3797, 0.439, 0.7454], ["O", 0.5438, 0.975, 0.7056], ["O", 0.0696, 0.9371, 0.8572], ["O", 0.861, 0.4128, 0.7614], ["O", 0.63, 0.3941, 0.8014], ["O", 0.9831, 0.8265, 0.6811], ["O", 0.9233, 0.556, 0.7074], ["O", 0.6097, 0.3574, 0.8648], ["Hf", 0.0704, 0.099, 0.8803], ["Hf", 0.2139, 0.2667, 0.7206], ["O", 0.0948, 0.2306, 0.756], ["O", 0.6744, 0.3307, 0.9659], ["O", 0.3807, 0.1405, 0.7993], ["Hf", 0.1221, 0.2225, 0.7981], ["O", 0.9121, 0.9266, 0.91], ["Al", 0.1188, 0.6529, 0.824], ["O", 0.3333, 0.1736, 0.6375], ["O", 0.3478, 0.8646, 0.9055], ["O", 0.4829, 0.4623, 0.9629], ["O", 0.21, 0.8455, 0.8179], ["O", 0.5933, 0.2382, 0.6929], ["Hf", 0.7326, 0.7806, 0.887], ["Hf", 0.5434, 0.2186, 0.83], ["O", 0.5073, 0.0166, 0.9644], ["O", 0.5756, 0.2347, 0.918], ["Hf", 0.2101, 0.9468, 0.7826], ["Hf", 0.3366, 0.5728, 0.7736], ["O", 0.3024, 0.1578, 0.9628], ["Hf", 0.4291, 0.0677, 0.7229], ["O", 0.0968, 0.1175, 0.6891], ["O", 0.6575, 0.322, 0.6364], ["O", 0.8402, 0.6717, 0.6364], ["O", 0.2503, 0.0738, 0.8993], ["O", 0.938, 0.2338, 0.8034], ["O", 0.6774, 0.1467, 0.8217], ["Al", 0.4492, 0.2132, 0.8911], ["O", 0.5178, 0.0091, 0.6363], ["Hf", 0.471, 0.3267, 0.7696], ["O", 0.7998, 0.1704, 0.7338], ["Hf", 0.1205, 0.6813, 0.7315], ["O", 0.4188, 0.3475, 0.9123], ["O", 0.0166, 0.5137, 0.965], ["O", 0.9265, 0.578, 0.8182], ["O", 0.8537, 0.2868, 0.6826], ["O", 0.4869, 0.4841, 0.6344], ["O", 0.7907, 0.0112, 0.6819], ["Hf", 0.9845, 0.2045, 0.6677], ["O", 0.4098, 0.0832, 0.8611], ["O", 0.7278, 0.7909, 0.7137], ["O", 0.6822, 0.872, 0.9611], ["O", 0.1326, 0.3706, 0.6946], ["O", 0.074, 0.8063, 0.9112], ["Hf", 0.1308, 0.9848, 0.9371], ["O", 0.797, 0.6858, 0.8556], ["Hf", 0.8689, 0.0711, 0.9332], ["Hf", 0.661, 0.1064, 0.6679], ["O", 0.0662, 0.0085, 0.7974], ["O", 0.4085, 0.3545, 0.6967], ["O", 0.5853, 0.21, 0.7531], ["O", 0.8134, 0.9477, 0.849], ["O", 0.1466, 0.8318, 0.6367], ["Hf", 0.9866, 0.6475, 0.6654], ["O", 0.6492, 0.4936, 0.7471], ["O", 0.8257, 0.1865, 0.9648], ["O", 0.5115, 0.7193, 0.7499], ["O", 0.2307, 0.5982, 0.8069], ["O", 0.431, 0.628, 0.6911], ["Hf", 0.2216, 0.8806, 0.875], ["O", 0.0069, 0.517, 0.6364], ["O", 0.9862, 0.0013, 0.9653], ["O", 0.8271, 0.1638, 0.6346], ["O", 0.2975, 0.0114, 0.6904], ["Al", 0.6494, 0.1691, 0.9448], ["Hf", 0.9, 0.8514, 0.8259], ["Hf", 0.5497, 0.582, 0.7182], ["O", 0.1901, 0.5617, 0.7464], ["Hf", 0.8183, 0.5702, 0.7802], ["O", 0.0899, 0.6658, 0.8629], ["Hf", 0.7849, 0.8043, 0.6696], ["Hf", 0.672, 0.9314, 0.7311], ["O", 0.1858, 0.3502, 0.9652], ["Hf", 0.1637, 0.0069, 0.6622], ["Hf", 0.4868, 0.845, 0.9305]]}, "structure_after_r2scan": {"lattice_angstrom": [[9.228, 5.328, 0.0], [-9.228, 5.328, 0.0], [0.0, 0.0, 45.693]], "sites_fractional": [["Si", 0.9998, 0.5, 0.5998], ["Si", 0.1637, 0.8305, 0.6], ["Si", 0.9964, 0.0007, 0.6], ["Si", 0.1645, 0.3354, 0.601], ["Si", 0.3335, 0.6667, 0.599], ["Si", 0.3338, 0.1674, 0.6005], ["Si", 0.4964, 0.4963, 0.5992], ["Si", 0.6659, 0.8284, 0.6004], ["Si", 0.5023, 0.999, 0.6007], ["Si", 0.6662, 0.3306, 0.5998], ["Si", 0.8324, 0.6651, 0.5999], ["Si", 0.8307, 0.1639, 0.5988], ["C", 0.1658, 0.6665, 0.5859], ["C", 0.3329, 0.9987, 0.5876], ["C", 0.1659, 0.1676, 0.5874], ["C", 0.331, 0.4983, 0.5859], ["C", 0.5013, 0.8329, 0.5865], ["C", 0.4993, 0.3308, 0.5859], ["C", 0.6652, 0.6629, 0.5861], ["C", 0.8309, 0.9975, 0.5859], ["C", 0.6657, 0.1653, 0.5858], ["C", 0.8327, 0.4989, 0.5865], ["C", 0.9986, 0.8341, 0.5864], ["C", 0.9984, 0.3326, 0.5864], ["Si", 0.1663, 0.6668, 0.5447], ["Si", 0.3333, 0.9997, 0.5453], ["Si", 0.1666, 0.1671, 0.5452], ["Si", 0.3325, 0.4992, 0.5447], ["Si", 0.5007, 0.8335, 0.545], ["Si", 0.4998, 0.3325, 0.5447], ["Si", 0.6664, 0.6659, 0.5448], ["Si", 0.8327, 0.9991, 0.5447], ["Si", 0.6663, 0.1663, 0.5447], ["Si", 0.833, 0.4996, 0.5449], ["Si", 0.9996, 0.8336, 0.5449], ["Si", 0.9999, 0.3334, 0.5449], ["C", 0.1667, 0.5, 0.531], ["C", 0.3333, 0.8333, 0.531], ["C", 0.1667, 1.0, 0.531], ["C", 0.3333, 0.3333, 0.531], ["C", 0.5, 0.6667, 0.531], ["C", 0.5, 0.1667, 0.531], ["C", 0.6667, 0.5, 0.531], ["C", 0.8333, 0.8333, 0.531], ["C", 0.6667, 1.0, 0.531], ["C", 0.8333, 0.3333, 0.531], ["C", 0.0, 0.6667, 0.531], ["C", 0.0, 0.1667, 0.531], ["Si", 0.1667, 0.5, 0.4895], ["Si", 0.3333, 0.8333, 0.4895], ["Si", 0.1667, 1.0, 0.4895], ["Si", 0.3333, 0.3333, 0.4895], ["Si", 0.5, 0.6667, 0.4895], ["Si", 0.5, 0.1667, 0.4895], ["Si", 0.6667, 0.5, 0.4895], ["Si", 0.8333, 0.8333, 0.4895], ["Si", 0.6667, 1.0, 0.4895], ["Si", 0.8333, 0.3333, 0.4895], ["Si", 0.0, 0.6667, 0.4895], ["Si", 0.0, 0.1667, 0.4895], ["C", 0.1667, 0.6667, 0.4757], ["C", 0.3333, 0.0, 0.4757], ["C", 0.1667, 0.1667, 0.4757], ["C", 0.3333, 0.5, 0.4757], ["C", 0.5, 0.8333, 0.4757], ["C", 0.5, 0.3333, 0.4757], ["C", 0.6667, 0.6667, 0.4757], ["C", 0.8333, 0.0, 0.4757], ["C", 0.6667, 0.1667, 0.4757], ["C", 0.8333, 0.5, 0.4757], ["C", 0.0, 0.8333, 0.4757], ["C", 0.0, 0.3333, 0.4757], ["Si", 0.1667, 0.6667, 0.4344], ["Si", 0.3333, 0.0, 0.4344], ["Si", 0.1667, 0.1667, 0.4344], ["Si", 0.3333, 0.5, 0.4344], ["Si", 0.5, 0.8333, 0.4344], ["Si", 0.5, 0.3333, 0.4344], ["Si", 0.6667, 0.6667, 0.4344], ["Si", 0.8333, 0.0, 0.4344], ["Si", 0.6667, 0.1667, 0.4344], ["Si", 0.8333, 0.5, 0.4344], ["Si", 0.0, 0.8333, 0.4344], ["Si", 0.0, 0.3333, 0.4344], ["C", 1.0, 0.5, 0.4208], ["C", 0.1667, 0.8333, 0.4208], ["C", 0.0, 0.0, 0.4208], ["C", 0.1667, 0.3333, 0.4208], ["C", 0.3333, 0.6667, 0.4208], ["C", 0.3333, 0.1667, 0.4208], ["C", 0.5, 0.5, 0.4208], ["C", 0.6667, 0.8333, 0.4208], ["C", 0.5, 1.0, 0.4208], ["C", 0.6667, 0.3333, 0.4208], ["C", 0.8333, 0.6667, 0.4208], ["C", 0.8333, 0.1667, 0.4208], ["Si", 1.0, 0.5, 0.3793], ["Si", 0.1667, 0.8333, 0.3793], ["Si", 0.0, 0.0, 0.3793], ["Si", 0.1667, 0.3333, 0.3793], ["Si", 0.3333, 0.6667, 0.3793], ["Si", 0.3333, 0.1667, 0.3793], ["Si", 0.5, 0.5, 0.3793], ["Si", 0.6667, 0.8333, 0.3793], ["Si", 0.5, 1.0, 0.3793], ["Si", 0.6667, 0.3333, 0.3793], ["Si", 0.8333, 0.6667, 0.3793], ["Si", 0.8333, 0.1667, 0.3793], ["C", 0.1667, 0.6667, 0.3655], ["C", 0.3333, 0.0, 0.3655], ["C", 0.1667, 0.1667, 0.3655], ["C", 0.3333, 0.5, 0.3655], ["C", 0.5, 0.8333, 0.3655], ["C", 0.5, 0.3333, 0.3655], ["C", 0.6667, 0.6667, 0.3655], ["C", 0.8333, 0.0, 0.3655], ["C", 0.6667, 0.1667, 0.3655], ["C", 0.8333, 0.5, 0.3655], ["C", 0.0, 0.8333, 0.3655], ["C", 0.0, 0.3333, 0.3655], ["H", 0.1667, 0.6667, 0.3421], ["H", 0.3333, 0.0, 0.3421], ["H", 0.1667, 0.1667, 0.3421], ["H", 0.3333, 0.5, 0.3421], ["H", 0.5, 0.8333, 0.3421], ["H", 0.5, 0.3333, 0.3421], ["H", 0.6667, 0.6667, 0.3421], ["H", 0.8333, 0.0, 0.3421], ["H", 0.6667, 0.1667, 0.3421], ["H", 0.8333, 0.5, 0.3421], ["H", 0.0, 0.8333, 0.3421], ["H", 0.0, 0.3333, 0.3421], ["Si", 0.005, 0.5015, 0.0005], ["Si", 0.1638, 0.8321, 0.0009], ["Si", 0.997, 0.0006, 0.0012], ["Si", 0.1706, 0.3378, 0.9998], ["Si", 0.3397, 0.6726, 0.9978], ["Si", 0.3285, 0.164, 0.9998], ["Si", 0.4972, 0.4955, 0.9986], ["Si", 0.6701, 0.8407, 0.9968], ["Si", 0.5004, 0.0008, 0.0003], ["Si", 0.6689, 0.333, 0.0018], ["Si", 0.8317, 0.6622, 0.9995], ["Si", 0.8346, 0.1719, 0.0008], ["C", 0.1708, 0.6691, 0.0134], ["C", 0.332, 0.9997, 0.0131], ["C", 0.1656, 0.1672, 0.0139], ["C", 0.3368, 0.5042, 0.013], ["C", 0.5036, 0.8364, 0.0131], ["C", 0.4986, 0.3308, 0.0133], ["C", 0.6657, 0.6673, 0.0108], ["C", 0.833, 0.0031, 0.0135], ["C", 0.6666, 0.1667, 0.0146], ["C", 0.8354, 0.5, 0.0142], ["C", 0.9965, 0.8319, 0.0137], ["C", 0.0027, 0.335, 0.0137], ["Si", 0.168, 0.6671, 0.0548], ["Si", 0.3331, 0.9999, 0.055], ["Si", 0.1665, 0.1669, 0.0551], ["Si", 0.3344, 0.5014, 0.0545], ["Si", 0.5009, 0.8335, 0.0545], ["Si", 0.4991, 0.3325, 0.055], ["Si", 0.666, 0.667, 0.054], ["Si", 0.8327, 0.0003, 0.055], ["Si", 0.6666, 0.1663, 0.0555], ["Si", 0.8339, 0.5002, 0.0553], ["Si", 0.9988, 0.8326, 0.0551], ["Si", 0.0006, 0.3335, 0.0551], ["C", 0.1667, 0.5, 0.0688], ["C", 0.3333, 0.8333, 0.0688], ["C", 0.1667, 1.0, 0.0688], ["C", 0.3333, 0.3333, 0.0688], ["C", 0.5, 0.6667, 0.0688], ["C", 0.5, 0.1667, 0.0688], ["C", 0.6667, 0.5, 0.0688], ["C", 0.8333, 0.8333, 0.0688], ["C", 0.6667, 1.0, 0.0688], ["C", 0.8333, 0.3333, 0.0688], ["C", 0.0, 0.6667, 0.0688], ["C", 0.0, 0.1667, 0.0688], ["Si", 0.1667, 0.5, 0.1102], ["Si", 0.3333, 0.8333, 0.1102], ["Si", 0.1667, 1.0, 0.1102], ["Si", 0.3333, 0.3333, 0.1102], ["Si", 0.5, 0.6667, 0.1102], ["Si", 0.5, 0.1667, 0.1102], ["Si", 0.6667, 0.5, 0.1102], ["Si", 0.8333, 0.8333, 0.1102], ["Si", 0.6667, 1.0, 0.1102], ["Si", 0.8333, 0.3333, 0.1102], ["Si", 0.0, 0.6667, 0.1102], ["Si", 0.0, 0.1667, 0.1102], ["C", 0.1667, 0.6667, 0.124], ["C", 0.3333, 0.0, 0.124], ["C", 0.1667, 0.1667, 0.124], ["C", 0.3333, 0.5, 0.124], ["C", 0.5, 0.8333, 0.124], ["C", 0.5, 0.3333, 0.124], ["C", 0.6667, 0.6667, 0.124], ["C", 0.8333, 0.0, 0.124], ["C", 0.6667, 0.1667, 0.124], ["C", 0.8333, 0.5, 0.124], ["C", 0.0, 0.8333, 0.124], ["C", 0.0, 0.3333, 0.124], ["Si", 0.1667, 0.6667, 0.1653], ["Si", 0.3333, 0.0, 0.1653], ["Si", 0.1667, 0.1667, 0.1653], ["Si", 0.3333, 0.5, 0.1653], ["Si", 0.5, 0.8333, 0.1653], ["Si", 0.5, 0.3333, 0.1653], ["Si", 0.6667, 0.6667, 0.1653], ["Si", 0.8333, 0.0, 0.1653], ["Si", 0.6667, 0.1667, 0.1653], ["Si", 0.8333, 0.5, 0.1653], ["Si", 0.0, 0.8333, 0.1653], ["Si", 0.0, 0.3333, 0.1653], ["C", 1.0, 0.5, 0.179], ["C", 0.1667, 0.8333, 0.179], ["C", 0.0, 0.0, 0.179], ["C", 0.1667, 0.3333, 0.179], ["C", 0.3333, 0.6667, 0.179], ["C", 0.3333, 0.1667, 0.179], ["C", 0.5, 0.5, 0.179], ["C", 0.6667, 0.8333, 0.179], ["C", 0.5, 1.0, 0.179], ["C", 0.6667, 0.3333, 0.179], ["C", 0.8333, 0.6667, 0.179], ["C", 0.8333, 0.1667, 0.179], ["Si", 1.0, 0.5, 0.2204], ["Si", 0.1667, 0.8333, 0.2204], ["Si", 0.0, 0.0, 0.2204], ["Si", 0.1667, 0.3333, 0.2204], ["Si", 0.3333, 0.6667, 0.2204], ["Si", 0.3333, 0.1667, 0.2204], ["Si", 0.5, 0.5, 0.2204], ["Si", 0.6667, 0.8333, 0.2204], ["Si", 0.5, 1.0, 0.2204], ["Si", 0.6667, 0.3333, 0.2204], ["Si", 0.8333, 0.6667, 0.2204], ["Si", 0.8333, 0.1667, 0.2204], ["C", 0.1667, 0.6667, 0.2342], ["C", 0.3333, 0.0, 0.2342], ["C", 0.1667, 0.1667, 0.2342], ["C", 0.3333, 0.5, 0.2342], ["C", 0.5, 0.8333, 0.2342], ["C", 0.5, 0.3333, 0.2342], ["C", 0.6667, 0.6667, 0.2342], ["C", 0.8333, 0.0, 0.2342], ["C", 0.6667, 0.1667, 0.2342], ["C", 0.8333, 0.5, 0.2342], ["C", 0.0, 0.8333, 0.2342], ["C", 0.0, 0.3333, 0.2342], ["H", 0.1667, 0.6667, 0.2576], ["H", 0.3333, 0.0, 0.2576], ["H", 0.1667, 0.1667, 0.2576], ["H", 0.3333, 0.5, 0.2576], ["H", 0.5, 0.8333, 0.2576], ["H", 0.5, 0.3333, 0.2576], ["H", 0.6667, 0.6667, 0.2576], ["H", 0.8333, 0.0, 0.2576], ["H", 0.6667, 0.1667, 0.2576], ["H", 0.8333, 0.5, 0.2576], ["H", 0.0, 0.8333, 0.2576], ["H", 0.0, 0.3333, 0.2576], ["O", 0.6758, 0.8168, 0.6359], ["O", 0.3321, 0.3713, 0.7964], ["O", 0.0316, 0.7236, 0.7648], ["O", 0.1521, 0.3411, 0.6375], ["O", 0.558, 0.762, 0.8993], ["O", 0.6751, 0.0415, 0.9212], ["Hf", 0.2612, 0.5506, 0.6697], ["Hf", 0.6191, 0.4345, 0.9326], ["O", 0.1795, 0.6728, 0.6868], ["Hf", 0.5335, 0.3684, 0.6623], ["O", 0.7904, 0.7145, 0.7933], ["O", 0.8301, 0.6385, 0.963], ["Hf", 0.8455, 0.5073, 0.8653], ["O", 0.674, 0.5644, 0.681], ["O", 0.3609, 0.6946, 0.9624], ["O", 0.8751, 0.3449, 0.8569], ["O", 0.1212, 0.1715, 0.9231], ["Hf", 0.9807, 0.6302, 0.9384], ["O", 0.2956, 0.8737, 0.7467], ["Hf", 0.8664, 0.1678, 0.8461], ["O", 0.995, 0.0086, 0.6368], ["O", 0.3113, 0.1417, 0.7447], ["O", 0.085, 0.2021, 0.8445], ["Al", 0.2928, 0.3045, 0.9421], ["O", 0.6966, 0.6079, 0.9096], ["Hf", 0.7696, 0.1788, 0.7766], ["O", 0.1449, 0.8316, 0.9648], ["O", 0.7096, 0.9743, 0.7724], ["O", 0.3318, 0.6633, 0.6341], ["O", 0.912, 0.1424, 0.8901], ["Hf", 0.7829, 0.3342, 0.7191], ["O", 0.8495, 0.4864, 0.91], ["O", 0.3855, 0.4299, 0.7456], ["O", 0.5451, 0.9608, 0.7059], ["O", 0.0701, 0.9272, 0.857], ["O", 0.8669, 0.401, 0.7608], ["O", 0.6338, 0.3819, 0.8014], ["O", 0.9856, 0.8201, 0.6808], ["O", 0.9271, 0.547, 0.7073], ["O", 0.6088, 0.3464, 0.8645], ["Hf", 0.0707, 0.0891, 0.8802], ["Hf", 0.2181, 0.2605, 0.7205], ["O", 0.0978, 0.2208, 0.756], ["O", 0.675, 0.3257, 0.9657], ["O", 0.385, 0.1269, 0.7992], ["Hf", 0.1247, 0.2108, 0.7979], ["O", 0.9098, 0.9174, 0.9095], ["Al", 0.1211, 0.6399, 0.8243], ["O", 0.3335, 0.1691, 0.6372], ["O", 0.3507, 0.8567, 0.9049], ["O", 0.4853, 0.4602, 0.9626], ["O", 0.2109, 0.8326, 0.8181], ["O", 0.5948, 0.2257, 0.6926], ["Hf", 0.7339, 0.7706, 0.8862], ["Hf", 0.5479, 0.2067, 0.8298], ["O", 0.5086, 0.0127, 0.9642], ["O", 0.5755, 0.228, 0.9179], ["Hf", 0.2126, 0.9333, 0.7825], ["Hf", 0.3436, 0.564, 0.7737], ["O", 0.3037, 0.1544, 0.9628], ["Hf", 0.4314, 0.0559, 0.7223], ["O", 0.1017, 0.1117, 0.6891], ["O", 0.66, 0.3227, 0.6358], ["O", 0.8424, 0.6688, 0.6361], ["O", 0.2518, 0.0666, 0.8991], ["O", 0.9426, 0.2254, 0.8033], ["O", 0.6777, 0.1303, 0.8208], ["Al", 0.4514, 0.2069, 0.8904], ["O", 0.5203, 0.0068, 0.6364], ["Hf", 0.4747, 0.3132, 0.7694], ["O", 0.7982, 0.1588, 0.7329], ["Hf", 0.1251, 0.6697, 0.7314], ["O", 0.4185, 0.3401, 0.9121], ["O", 0.0168, 0.5099, 0.965], ["O", 0.9294, 0.563, 0.8181], ["O", 0.8565, 0.2779, 0.6824], ["O", 0.4852, 0.4788, 0.6346], ["O", 0.7958, 0.0025, 0.6821], ["Hf", 0.9886, 0.1979, 0.6673], ["O", 0.4099, 0.0741, 0.8608], ["O", 0.7325, 0.7797, 0.7131], ["O", 0.6831, 0.8678, 0.9611], ["O", 0.1376, 0.3638, 0.6946], ["O", 0.0764, 0.8012, 0.9112], ["Hf", 0.1344, 0.9804, 0.9372], ["O", 0.8009, 0.6751, 0.855], ["Hf", 0.868, 0.0628, 0.9332], ["Hf", 0.6638, 0.0939, 0.668], ["O", 0.0697, 0.9967, 0.7971], ["O", 0.413, 0.3448, 0.6971], ["O", 0.587, 0.1955, 0.7532], ["O", 0.8121, 0.9348, 0.848], ["O", 0.1486, 0.8268, 0.6365], ["Hf", 0.9902, 0.6421, 0.6651], ["O", 0.6545, 0.4774, 0.7463], ["O", 0.8262, 0.1812, 0.9644], ["O", 0.5174, 0.7107, 0.7499], ["O", 0.2344, 0.5873, 0.8069], ["O", 0.4357, 0.617, 0.6911], ["Hf", 0.222, 0.8713, 0.8748], ["O", 0.0046, 0.5119, 0.6359], ["O", 0.987, 0.9963, 0.9649], ["O", 0.8288, 0.1574, 0.6347], ["O", 0.3001, 0.0037, 0.69], ["Al", 0.6511, 0.1643, 0.9447], ["Hf", 0.9015, 0.8403, 0.8253], ["Hf", 0.5558, 0.5717, 0.718], ["O", 0.199, 0.5533, 0.746], ["Hf", 0.8233, 0.556, 0.7802], ["O", 0.0904, 0.6546, 0.8631], ["Hf", 0.7872, 0.795, 0.6687], ["Hf", 0.6795, 0.9214, 0.7306], ["O", 0.1865, 0.3459, 0.9648], ["Hf", 0.1663, 0.0007, 0.662], ["Hf", 0.4887, 0.8394, 0.9307]]}, "definitions": "The barrier for holes is the channel's valence edge less the insulator's, and that for electrons is the insulator's conduction edge less the channel's. By our own rule, the glass's valence edge passes over one filled level for every 20 anions, which in oxides usually puts it 0.2 to 0.7 eV under the highest, and with nitrogen can put it further. Its conduction edge passes over up to as many empty levels that are spread over fewer than ten atoms.", "run_times": ["r²SCAN and HSE06 on the channel's crystal (8 atoms): 8 s on 16 vCPUs (Intel Xeon).", "melt, quench and vibrations of the glass with PET-MAD, 6 runs (103 atoms): 2,058 to 2,235 s each on 4 vCPUs (AMD EPYC).", "r²SCAN relaxation of the glass in the DFT code, 6 runs (103 atoms): 117 to 565 s each on 16 vCPUs (AMD EPYC, Intel Xeon).", "levels of the glass in the DFT code, once with HSE06 and twice with dielectric-dependent PBE0, 6 runs (103 atoms): 446 to 1,844 s each on 16 vCPUs (AMD EPYC, Intel Xeon).", "melt and quench of the insulator on the channel with PET-MAD, 10 runs (283 atoms): 1,104 to 4,761 s each on 16 vCPUs (AMD EPYC, Intel Xeon).", "r²SCAN relaxation of the stack in the DFT code, 10 runs (379 atoms): 245 to 524 s each on 16 vCPUs (AMD EPYC, Intel Xeon)."]}